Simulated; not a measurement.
{"formula": "BaAg", "space_group": "Pm-3m", "property": "plasma frequency and Fermi velocity", "method": {"name": "r²SCAN", "program": "The DFT code and BoltzTraP2 26.3.1", "known_error": "In our tests on 28 metals, its plasma frequencies missed the measured ones by 13% in the median and were mostly too high, most of all in the magnets Fe and FeSn, at 1.7 and 2.6 times the measured."}, "notes": ["BoltzTraP2 interpolated the bands from 140 irreducible k-points. The sums over the Fermi surface are at 300 K, without spin–orbit coupling. The plasma frequency is Drude's, unscreened. All electrons are taken to have one mean free path λ, which isn't calculated. Correlations that make electrons heavier are left out."], "values": {"plasma_frequency_eV": 4.93, "rms_fermi_velocity_1e5_m_per_s": 5.8, "resistivity_times_mean_free_path_1e-16_ohm_m2": 12.2}, "structure": {"cell": {"a": 4.08}, "sites": [["Ba", "1a", 0, 0, 0], ["Ag", "1b", 0.5, 0.5, 0.5]], "relaxed_in": "r²SCAN", "starting_structure": "a calculated one from the Alexandria database"}, "ground_state": {"method": "r²SCAN", "program": "dft", "energy_above_hull_meV_per_atom": 39, "magnetic_order": "none"}, "notes_on_the_results": {"notes": ["On their own k-mesh, these sums have 0.94 states per eV and atom at the Fermi level.", "The remaining notes are on the crystal's structure and ground state.", "The crystal lies 39 meV per atom above another structure of this formula, a measured one (COD 2105337) in space group Pnma."]}, "run_times": {"this_property": ["r²SCAN single point with band energies, 3 runs (2 atoms, 686 k-points): from 12 s (bands at 55 k-points) to 14 s (bands at 320 k-points) on 4 vCPUs (Intel Xeon), summing to 38 s.", "BoltzTraP2, band interpolation and Boltzmann transport, 2 runs (2 atoms, 3 bands): 9 s (55 irreducible k-points) and 9 s (140 irreducible k-points) on 4 vCPUs (Intel Xeon).", "Together these used 3.7 vCPU-minutes."]}}